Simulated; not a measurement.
{"formula": "PtAs2", "space_group": "Pa-3", "property": "relaxed structure and ground state", "method": {"name": "B3LYP", "program": "dft", "in_general": "The crystal is relaxed with density functional theory in a plane-wave PAW code, using B3LYP, a hybrid functional that was fitted to molecules, with a fifth of exact exchange, with spin. DFT starts from a learned potential's guess (PET-MAD or PET-OMat) where that lies near the starting structure, and from the starting structure too where the guess goes far. A few collinear magnetic orders are tried wherever a moment survives, and the relaxation keeps the starting symmetry unless such an order lowers it. All this is at 0 K, for perfectly ordered crystals, without zero-point energy, spin–orbit coupling, a Hubbard U or long-range dispersion forces. Here r²SCAN relaxes each crystal first and searches its magnetic orders. B3LYP then relaxes it again on a coarser k-mesh, and its energy is corrected to the usual mesh by the change that r²SCAN shows between the two. In HSE06, where we tested it, that leaves an error of about 2 meV per atom in an insulator, and up to 20 in a metal. Where both functionals give a crystal no moments and a gap of over 0.15 eV, and r²SCAN shows that the coarser mesh displaces its structure, that is corrected in the same way."}, "values": {"volume_Å3_per_atom": 18.82, "density_g_per_cm3": 10.14, "formation_energy_eV_per_atom": -0.52, "band_gap_eV": 0.61, "least_direct_gap_eV": 1.33, "magnetic_order": "none"}, "structure": {"cell": {"a": 6.09}, "sites": [["Pt", "4a", 0, 0, 0], ["As", "8c", 0.3846, 0.3846, 0.3846]], "relaxed_in": "B3LYP", "starting_structure": "a measured one from the Crystallography Open Database", "before_relaxation": {"space_group": "Pa-3", "cell": {"a": 5.967}, "sites": [["Pt", "4a", 0, 0, 0], ["As", "8c", 0.383, 0.383, 0.383]]}}, "measured": ["Measured at an unlisted temperature: a = 5.967 Å (Stassen and Heyding, Canadian Journal of Chemistry, 1968; COD 9012408). The relaxed volume is 6.3% larger. In the measured cell, the relaxed fractional coordinates put every atom within 0.02 Å of its measured place."], "notes_on_the_results": {"notes": ["Relaxed PtAs₂: space group Pa-3, 12 atoms in the primitive cell, 18.82 Å³ per atom, 10.14 g/cm³", "Neighbours: Pt has 6 As at 2.54 Å [PtAs₆ octahedron, angles 86 to 94°]. As has 1 As at 2.43 Å and 3 Pt at 2.54 Å.", "Formation energy: −0.520 eV per atom, from fcc Pt (space group Fm-3m, ferromagnetic in the lowest state that our search found in B3LYP, unlike the real metal) and grey As (space group R-3m).", "Magnetism: no moments. No lower state with moments came from a search in r²SCAN, or from a start with high spins in B3LYP.", "r²SCAN had relaxed the crystal to 18.09 Å³ per atom.", "Band gap (B3LYP): 0.61 eV, indirect, from a point near k = (0.38, 0, 0.36) to R. The least direct gap is 1.33 eV, at R. On this structure r²SCAN's gap is 0.17 eV, and its least direct gap is 0.88 eV. Here k is in the reciprocal axes of the conventional cell."]}, "run_times": {"this_calculation": ["r²SCAN single point, 7 runs (12 atoms): from 7 s (54 k-points) to 24 s (256 k-points) on 4 vCPUs, summing to 90 s.", "r²SCAN relaxation (12 atoms, 5×5×5 k-mesh, 4 steps): 22 s on 4 vCPUs (Intel Xeon).", "B3LYP single point, 4 runs (12 atoms): from 89 s (54 k-points) to 2.1 min (54 k-points, spin-polarised) on 16 vCPUs, summing to 7.5 min.", "B3LYP relaxation, 2 runs (12 atoms, 5 steps): 2.1 min (54 k-points) and 7.3 min (128 k-points) on 16 vCPUs (AMD EPYC).", "r²SCAN single point with band energies, 3 runs (12 atoms, 5×5×5 k-mesh): from 16 s (bands at 14 k-points) to 27 s (bands at 49 k-points) on 4 vCPUs (AMD EPYC), summing to 62 s.", "B3LYP single point with band energies (12 atoms, 5×5×5 k-mesh, bands at 3 k-points): 2.4 min on 16 vCPUs (AMD EPYC).", "Together these used 5.3 vCPU-hours."]}}